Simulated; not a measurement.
{"formula": "ZnAs2", "space_group": "P2_1/c", "property": "surface energy and band edges", "of": {"face": "(0 0 1)", "termination": "ZnAs, with ZnAs at 0.90 Å and 2 As at 1.22 Å beneath it as cut"}, "method": {"name": "r²SCAN on a slab, with HSE06 for the band edges that are marked so", "program": "dft", "known_error": "In our tests on ten faces, ionisation energies were on average 0.4 eV off in HSE06 and 0.8 in r²SCAN, and up to 1.1 and 1.7 too low (MgO), and seven faces' affinities 0.3 and 0.4 eV off on average, and up to 0.9 and 1.2; the surface energy is untested."}, "notes": ["The cut breaks 8.4 Zn–As (2.41 to 2.50 Å) and 2.8 As–As (2.45 Å) bonds per nm², for the two new faces together.", "The slab is bare and stoichiometric. A learned potential (PET-OMat) chose its cut and starting positions, from which r²SCAN relaxed it, with its middle held. A reconstruction may have been missed."], "caution": "Some of these results are doubtful; see the notes after them.", "values": {"surface_energy_J_per_m2": 0.59, "ionisation_energy_eV": 4.61, "electron_affinity_eV": 4.1, "ionisation_energy_hse06_eV": 4.8, "electron_affinity_hse06_eV": 3.88, "gap_at_face_eV": 0.52, "tensile_surface_stress_averaged_over_directions_N_per_m": 1.6, "outer_atoms_move_out_from_slab_middle_A": {"As": -0.41, "Zn": -0.94}}, "structure": {"cell": {"a": 9.274, "b": 7.69, "c": 8.015, "beta": 102.48}, "sites": [["Zn", "4e", 0.0817, 0.2493, 0.3946], ["Zn", "4e", 0.3888, 0.6002, 0.2232], ["As", "4e", 0.067, 0.7442, 0.8924], ["As", "4e", 0.2377, 0.5127, 0.4329], ["As", "4e", 0.2434, 0.5082, 0.9364], ["As", "4e", 0.3852, 0.5759, 0.7194]], "relaxed_in": "r²SCAN", "starting_structure": "a measured one from the Crystallography Open Database", "slab": {"atoms": 72, "thickness_A": 23.5, "surface_cell": {"a": 7.69, "b": 9.27, "gamma": 90.0}}}, "ground_state": {"method": "r²SCAN", "program": "dft", "energy_above_hull_meV_per_atom": 0, "magnetic_order": "none"}, "notes_on_the_results": {"notes": ["Relaxing forms new Zn–As bonds of 2.49 Å in place of severed ones.", "It moves Zn atoms by up to 1.5 Å, so the values are of a face that has rearranged, and may no longer end as it was cut.", "Another cut of this face gives 0.66 J/m².", "The remaining notes are on the crystal's structure and ground state.", "At its size, the gap in r²SCAN is typically 20 to 40% too narrow, by our tests, and can be under half the real one."]}, "run_times": {"this_property": ["The learned potential PET-OMat, first guess at the structure, which DFT may not use (24 atoms): 9 s on 4 vCPUs (AMD EPYC).", "The learned potential PET-OMat, screening and relaxations of candidate slabs, 4 runs: from 1.8 min (at most 128 atoms, 1 face) to 6.9 min (at most 128 atoms, 14 faces) on 16 vCPUs (AMD EPYC), summing to 13 min.", "r²SCAN relaxation in a fixed cell, 8 runs (cell with vacuum): from 26 s (48 atoms, 9 k-points, 4 steps) to 1.9 min (72 atoms, 9 k-points, 6 steps) on 16 vCPUs, summing to 7.5 min.", "r²SCAN single point, 15 runs: from 19 s (48 atoms, 6 k-points, cell with vacuum) to 2.3 min (72 atoms, 16 k-points, cell with vacuum) on 16 vCPUs (AMD EPYC), summing to 11 min.", "r²SCAN single point with band energies, 4 runs (72 atoms, cell with vacuum): from 1.9 min (16 k-points, bands at 16 k-points) to 3.1 min (16 k-points, bands at 14 k-points) on 16 vCPUs, summing to 9.5 min.", "r²SCAN single point with band energies, 2 runs (24 atoms, bands at 1 k-point): 19 s (30 k-points) and 23 s (36 k-points) on 4 vCPUs (AMD EPYC).", "HSE06 single point with band energies (24 atoms, 30 k-points, bands at 2 k-points): 48 s on 32 vCPUs (AMD EPYC).", "HSE06 single point, unfinished (48 atoms, 6 k-points, cell with vacuum): 6.0 h on 16 vCPUs (AMD EPYC).", "HSE06 single point, 3 runs (48 atoms, cell with vacuum): from 19 min (4 k-points) to 31 min (6 k-points) on 32 vCPUs (AMD EPYC), summing to 80 min.", "Together these used 150 vCPU-hours.", "These runs were for 4 cuts of its faces together."]}}